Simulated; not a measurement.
{"formula": "Hf3GeO8", "space_group": "P-43m", "property": "shifts of the vibrations at Γ with pressure", "method": {"name": "harmonic modes at Γ, from force constants by perturbation theory in r²SCAN, in cells with 2% less and more volume, with the shape and atoms relaxed", "program": "The DFT code, with our own scripts for the modes and their slopes", "known_error": "In our tests on 14 insulators without moments, half of 62 measured slopes, all under 10 cm⁻¹ per GPa, were met within 0.4, and nine in ten within 1.1."}, "notes": ["A Grüneisen parameter is −d ln ν/d ln V, and a slope is that times the frequency over the bulk modulus, both at zero pressure and 0 K.", "In our tests, two codes' Grüneisen parameters differed by up to 0.15 for lines above 170 cm⁻¹, and mostly by up to 0.4 for those from 90 to 150, and none under 90 was compared. For a line near 90 cm⁻¹ that pressure softens fast, they were −5.9 and −4.4.", "Polar modes are taken at their transverse frequencies.", "The values leave out spin–orbit coupling.", "The remaining notes are on the crystal's structure and ground state.", "The gap in r²SCAN is typically 20 to 30% too narrow, by our tests."], "structure": {"cell": {"a": 5.036}, "sites": [["Hf", "3c", 0, 0.5, 0.5], ["Ge", "1a", 0, 0, 0], ["O", "4e", 0.2043, 0.2043, 0.2043], ["O", "4e", 0.6997, 0.6997, 0.6997]], "relaxed_in": "r²SCAN", "starting_structure": "a calculated one from the Alexandria database"}, "values": {"highest_mode_slope_cm-1_per_GPa": 3.3, "highest_mode_gruneisen_parameter": 1.08, "least_gruneisen_parameter_of_modes_from_50_cm-1": -0.68, "modes": [{"frequency_cm-1": 104, "symmetry": "T1", "allowed_in": "neither Raman nor infrared", "gruneisen_parameter": 4.4, "slope_cm-1_per_GPa": 1.9, "kinetic_energy_and_motion": "Hf 91%"}, {"frequency_cm-1": 180, "symmetry": "T2", "allowed_in": "Raman and infrared", "gruneisen_parameter": 1.8, "slope_cm-1_per_GPa": 1.3, "kinetic_energy_and_motion": "Hf 57%, Ge 31%"}, {"frequency_cm-1": 229, "symmetry": "T2", "allowed_in": "Raman and infrared", "gruneisen_parameter": -0.68, "slope_cm-1_per_GPa": -0.6, "kinetic_energy_and_motion": "O 77%, Ge 22%"}, {"frequency_cm-1": 258, "symmetry": "T2", "allowed_in": "Raman and infrared", "gruneisen_parameter": 1.84, "slope_cm-1_per_GPa": 1.9, "kinetic_energy_and_motion": "Hf 63%, O 23%"}, {"frequency_cm-1": 285, "symmetry": "T1", "allowed_in": "neither Raman nor infrared", "gruneisen_parameter": 2.36, "slope_cm-1_per_GPa": 2.7, "kinetic_energy_and_motion": "O 92%; turns GeO₄ groups"}, {"frequency_cm-1": 287, "symmetry": "E", "allowed_in": "Raman", "gruneisen_parameter": 1.8, "slope_cm-1_per_GPa": 2.1, "kinetic_energy_and_motion": "O 100%; bends GeO₄ groups"}, {"frequency_cm-1": 437, "symmetry": "A1", "allowed_in": "Raman", "gruneisen_parameter": 0.2, "slope_cm-1_per_GPa": 0.3, "kinetic_energy_and_motion": "O 100%"}, {"frequency_cm-1": 481, "symmetry": "T2", "allowed_in": "Raman and infrared", "gruneisen_parameter": 0.99, "slope_cm-1_per_GPa": 1.9, "kinetic_energy_and_motion": "O 84%"}, {"frequency_cm-1": 540, "symmetry": "T2", "allowed_in": "Raman and infrared", "gruneisen_parameter": 1.81, "slope_cm-1_per_GPa": 3.9, "kinetic_energy_and_motion": "O 95%; stretches Hf–O"}, {"frequency_cm-1": 558, "symmetry": "T1", "allowed_in": "neither Raman nor infrared", "gruneisen_parameter": 1.87, "slope_cm-1_per_GPa": 4.2, "kinetic_energy_and_motion": "O 100%; stretches Hf–O"}, {"frequency_cm-1": 702, "symmetry": "E", "allowed_in": "Raman", "gruneisen_parameter": 1.32, "slope_cm-1_per_GPa": 3.7, "kinetic_energy_and_motion": "O 100%; stretches Hf–O"}, {"frequency_cm-1": 749, "symmetry": "T2", "allowed_in": "Raman and infrared", "gruneisen_parameter": 1.22, "slope_cm-1_per_GPa": 3.7, "kinetic_energy_and_motion": "O 91%; stretches Ge–O antisymmetrically"}, {"frequency_cm-1": 761, "symmetry": "A1", "allowed_in": "Raman", "gruneisen_parameter": 1.08, "slope_cm-1_per_GPa": 3.3, "kinetic_energy_and_motion": "O 100%; stretches Ge–O symmetrically"}], "bulk_modulus_GPa": 249}, "ground_state": {"method": "r²SCAN", "program": "dft", "energy_above_hull_meV_per_atom": 13, "magnetic_order": "none"}, "notes_on_the_results": {"notes": ["A separate calculation of its harmonic spectrum, by frozen waves, found no imaginary mode at its own wavevectors."]}, "run_times": {"this_property": ["r²SCAN relaxation in a fixed cell, 2 runs (12 atoms, 500 k-points): 8 s (2 steps) and 9 s (3 steps) on 16 vCPUs (AMD EPYC).", "r²SCAN relaxation in a fixed cell (12 atoms, 500 k-points, 3 steps): 27 s on 4 vCPUs (AMD EPYC).", "r²SCAN DFPT Γ-point phonons with their ground state, 3 runs (12 atoms, 5×5×5 k-mesh): 21 to 24 s each on 16 vCPUs (AMD EPYC), summing to 69 s.", "Together these used 25 vCPU-minutes."]}}